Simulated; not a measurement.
{"title": "On β-ZrF₄(100), one Zr atom takes 4 OCH₃ in exchange for the surface's halide", "sort": "ligand exchange", "process": "A model of a step in thermal atomic layer etching. Materials and reagents are varied systematically, so this pair needn't be a known or workable etch.", "surface": "β-ZrF₄(100). The reacting atom is one of the top Zr atoms, chosen for its low coordination. It starts with 6 F as neighbours, of which 1 F is terminal.", "notation": "Each energy is that of its equation's right side less the left, so it's negative where energy is released. What isn't in square brackets is a gas.", "series": [{"series": "On fluorides and fluorinated surfaces, a metal atom takes 4 OCH₃ in exchange for the surface's halide", "what_changes": "the surface", "here": "β-ZrF₄(100)"}, {"series": "On surfaces of ZrF₄, a metal atom takes 4 OCH₃ in exchange for the surface's halide", "what_changes": "the face or the site", "here": "β-ZrF₄(100)"}, {"series": "On β-ZrF₄(100), one Zr atom takes 4 of an anionic ligand in exchange for the surface's halide", "what_changes": "the ligand", "here": "OCH₃"}, {"series": "On β-ZrF₄(100), one Zr atom takes one OCH₃ after another", "what_changes": "their number", "here": 4}, {"series": "On fluorides and fluorinated surfaces, a metal atom takes as many OCH₃ as its valence", "what_changes": "the surface", "here": "β-ZrF₄(100)"}], "method": {"slab": "The slab was cut from the crystal, at r²SCAN+rVV10's lattice, as a stoichiometric and nonpolar one whose ending the learned potential PET-MAD chose. Both its sides were relaxed in r²SCAN+rVV10 before its lowest atoms were held. For this record DFT relaxed all but the 54 held atoms of the slab's 160 (Zr₃₂F₁₂₈), in a periodic cell of 12.59 by 12.59 Å at 75° (1.54 nm²) that is 32.5 Å high.", "dft": "Plane-wave PAW DFT in our DFT code, with a cutoff of 570 eV (around which the plane waves fade out), the Γ point alone, Gaussian smearing of 0.02 eV and a dipole correction. Each gas is one molecule in a box, at the same cutoff. Structures were converged on r²SCAN+rVV10's own forces, to 0.03 eV/Å unless a doubt says otherwise, by our optimiser, in which a learned potential only chooses the next point. Each energy is then a single point with a search for lower electronic states, magnetic ones included. The values in HSE06-D3(BJ), rev-vdW-DF2, RPBE and ωB97M-V are such single points on r²SCAN+rVV10's structures, and not those methods' own minima or saddles. RPBE has no dispersion term, so can put a state that dispersion binds, as it does a large adsorbed molecule, far too high.", "search": "Each changed surface was searched with the potential PET-MAD-S 1.6, learned from r²SCAN without spin, with D3(BJ) added, in 432 to 480 relaxations from random starts, short hot dynamics, ligands placed anew and hops of anions. Only forms in which every ligand is whole and bonded to the reacting atom, and no other metal atom has moved by over 1.6 Å, were counted. Those counts include a deeper search, from new starts and with more moves of anions, for the surface with 3 OCH₃ on its Zr atom and 3 F fewer, the surface with 4 OCH₃ on its Zr atom and 4 F fewer and the surface without its Zr atom and 4 F. The vacancy was also searched without the limit on moves, which gained 0.1 eV at most. Molecules' shapes and spins were searched with the learned potential OrbMol-v2. DFT relaxed the lowest one or few of each, and its own lowest is given. A lower form may exist.", "crystal": "The bulk crystal is ZrF₄ in the space group C2/c, relaxed in r²SCAN+rVV10, with a 3×3×4 mesh of k-points."}, "known_errors": ["This sort missed our check against the temperatures at which chlorosilanes and TiCl₄ begin to etch fluoride powders, which tests only an order. Over 17 cases, the energy of an atom's whole removal from one flat face in r²SCAN+rVV10 put 28 of 38 like pairs (74%) in the measured order, where the mark was 75% and chance gives 50%. Those cases rest on seven slabs, and no other ligand or sort of surface was tested.", "A search with twice the effort and another seed led DFT to a form of one of the changed surfaces over 0.1 eV lower in 11 of 46 repeated cases (by up to 1.33 eV). Those repeats were made without any deeper search. On halides, slabs with 1.5 to 2.1 times the atoms changed 12 cases' energies by 0.076 eV on average (2.1% of their mean size), and by at most 0.22. VASP, on the same structures and where it found the same total moments, changed 26 cases' energies by 0.035 eV on average (1.3% of their mean size), and by at most 0.18. A finer k-mesh changed 24 cases' energies by 0.007 eV on average (0.2% of their mean size), and by at most 0.08.", "With two or more ligands on the atom, one search alone can miss a far lower form. ", "Molecules and crystals passed our check of the changes between like cases, against measured or tabulated enthalpies, which include the vibrations that these energies lack. r²SCAN+rVV10's mean errors, with their shares of the enthalpies' mean size, were 0.17 eV (5%) for 19 sublimations of halides, 0.10 eV (9%) for 13 gaseous dimers and adducts, 0.31 eV (33%) for 9 gas reactions that each exchange two to four F for Cl (half of it from InF₃ alone) and 0.33 eV (35%) for 4 reactions that form gaseous acetylacetonates. In the first two groups its values mostly lie above the enthalpies. On r²SCAN+rVV10's structures the four shares were 4, 8, 50 and 52% in HSE06-D3(BJ); 11, 10, 39 and 46% in rev-vdW-DF2; 43, 42, 41 and 53% in RPBE; 4, 5, 35 and 24% in ωB97M-V.", "Energies are electronic ones, extrapolated to no smearing, with no zero-point, thermal or entropy terms and no spin–orbit coupling. They hold for this slab and coverage, and the slab's size wasn't varied for this case.", "These are differences between minima. No barrier was calculated, nor any decomposition of the ligands, and each gas is the one written molecule, though some would condense or form larger ones."], "values": [{"quantity": "energy to take up the last ligand from its acid", "definition": "[the surface with 3 OCH₃ on its Zr atom and 3 F fewer] + CH₃OH → [the surface with 4 OCH₃ on its Zr atom and 4 F fewer] + HF", "eV": {"r²SCAN+rVV10": 0.54, "HSE06-D3(BJ)": 0.47, "rev-vdW-DF2": 0.51, "RPBE": 0.83, "ωB97M-V": 0.52}, "agreement": "The 4 methods with dispersion agree on the sign, and span 0.07 eV, or 13% of r²SCAN+rVV10's value. RPBE, without dispersion, has the same sign as r²SCAN+rVV10."}, {"quantity": "energy for the atom to leave with its ligands", "definition": "[the surface with 4 OCH₃ on its Zr atom and 4 F fewer] → [the surface without its Zr atom and 4 F] + Zr(OCH₃)₄", "eV": {"r²SCAN+rVV10": 4.14, "HSE06-D3(BJ)": 3.72, "rev-vdW-DF2": 3.21, "RPBE": 0.29, "ωB97M-V": 4.16}, "agreement": "The 4 methods with dispersion agree on the sign, and span 0.95 eV, or 23% of r²SCAN+rVV10's value. RPBE, without dispersion, has the same sign as r²SCAN+rVV10."}, {"quantity": "energy for the atom to leave as its plain halide", "definition": "[the starting surface] → [the surface without its Zr atom and 4 F] + ZrF₄", "eV": {"r²SCAN+rVV10": 3.45, "HSE06-D3(BJ)": 3.1, "rev-vdW-DF2": 2.56, "RPBE": 0.65, "ωB97M-V": 3.49}, "agreement": "The 4 methods with dispersion agree on the sign, and span 0.93 eV, or 27% of r²SCAN+rVV10's value. RPBE, without dispersion, has the same sign as r²SCAN+rVV10."}, {"quantity": "energy of the whole removal from this site", "definition": "[the starting surface] + 4 CH₃OH → [the surface without its Zr atom and 4 F] + Zr(OCH₃)₄ + 4 HF", "eV": {"r²SCAN+rVV10": 5.38, "HSE06-D3(BJ)": 4.83, "rev-vdW-DF2": 4.38, "RPBE": 2.78, "ωB97M-V": 5.33}, "agreement": "The 4 methods with dispersion agree on the sign, and span 1.00 eV, or 19% of r²SCAN+rVV10's value. RPBE, without dispersion, has the same sign as r²SCAN+rVV10."}, {"quantity": "energy of the whole removal from the bulk crystal", "definition": "[one Zr atom's share of the bulk crystal] + 4 CH₃OH → Zr(OCH₃)₄ + 4 HF", "eV": {"r²SCAN+rVV10": 4.53, "HSE06-D3(BJ)": 4.02, "rev-vdW-DF2": 3.7, "RPBE": 2.5, "ωB97M-V": 4.46}, "agreement": "The 4 methods with dispersion agree on the sign, and span 0.83 eV, or 18% of r²SCAN+rVV10's value. RPBE, without dispersion, has the same sign as r²SCAN+rVV10."}, {"quantity": "energy to take up the last ligand from another reagent", "definition": "[the surface with 3 OCH₃ on its Zr atom and 3 F fewer] + Si(CH₃)₃(OCH₃) → [the surface with 4 OCH₃ on its Zr atom and 4 F fewer] + SiF(CH₃)₃", "eV": {"r²SCAN+rVV10": -0.01, "HSE06-D3(BJ)": -0.04, "rev-vdW-DF2": 0.0, "RPBE": 0.22, "ωB97M-V": 0.01}, "agreement": "The 4 methods with dispersion lie on both sides of zero, and span 0.05 eV."}, {"quantity": "energy of the whole removal from this site by that reagent", "definition": "[the starting surface] + 4 Si(CH₃)₃(OCH₃) → [the surface without its Zr atom and 4 F] + Zr(OCH₃)₄ + 4 SiF(CH₃)₃", "eV": {"r²SCAN+rVV10": 3.2, "HSE06-D3(BJ)": 2.8, "rev-vdW-DF2": 2.37, "RPBE": 0.32, "ωB97M-V": 3.27}, "agreement": "The 4 methods with dispersion agree on the sign, and span 0.90 eV, or 28% of r²SCAN+rVV10's value. RPBE, without dispersion, has the same sign as r²SCAN+rVV10."}], "notes": ["In the search for the surface with 3 OCH₃ on its Zr atom and 3 F fewer, the learned potential met a form 0.29 eV below its own lowest, in which a ligand was no longer bonded to the reacting atom, and which DFT didn't calculate. That form was passed over, so the state may be metastable.", "In the search for the surface with 4 OCH₃ on its Zr atom and 4 F fewer, the learned potential met a form 0.46 eV below its own lowest, in which a ligand was no longer bonded to the reacting atom, and which DFT didn't calculate. That form was passed over, so the state may be metastable."], "states": {"about": "All of these are r²SCAN+rVV10's, unless a key names another method. An atom's number is its place in the cell, and a bonded neighbour is any atom within about 1.3 times the sum of the covalent radii. A slab's gap and edges are those of the whole thin slab at its k-points, surface states and underside included, so they aren't the material's own. Where a molecule has no bound empty level, its LUMO is a state of its box. The dipole is the whole cell's, and is positive where its positive end is on top. Numbers differ from state to state. Positions are those of the reacting atom, its ligands and their bonded neighbours, or of the atoms around a vacancy, with the vacuum along +z.", "each": [{"state": "the starting surface", "formula": "Zr₃₂F₁₂₈", "bonded_neighbours_Å": {"Zr25": "F143 1.87, F133 2.02, F110 2.03, F119 2.04, F124 2.05, F116 2.12"}, "bonds_that_tie_it_to_the_surface_Å": {"Zr25": [2.02, 2.03, 2.04, 2.05, 2.12]}, "bader_charges_e": {"Zr25": 2.88}, "gap_eV": {"r²SCAN+rVV10": 5.56, "HSE06-D3(BJ)": 7.06}, "band_edges_from_the_vacuum_eV": {"r²SCAN+rVV10": {"highest_filled": -10.82, "lowest_empty": -5.26}, "HSE06-D3(BJ)": {"highest_filled": -11.98, "lowest_empty": -4.92}}, "dipole_e_Å": 0.01, "positions_Å": "Zr25 15.18 11.83 17.91; F110 17.09 11.22 18.23; F116 15.98 12.85 16.23; F119 13.26 11.81 17.20; F124 15.23 10.32 16.52; F133 14.82 13.74 18.44; F143 14.66 11.03 19.52"}, {"state": "the surface with 3 OCH₃ on its Zr atom and 3 F fewer", "formula": "Zr₃₂C₃H₉O₃F₁₂₅", "other_starts_relaxed_by_dft_lie_higher_by_eV": [0.0, 0.08, 0.15], "bonded_neighbours_Å": {"Zr25": "O158 1.88, O168 2.12, O163 2.13, F118 2.09, F123 2.11, F115 2.15, C169 2.82"}, "bonds_that_tie_it_to_the_surface_Å": {"Zr25": [2.09, 2.11, 2.15]}, "ligands'_bonds_to_metal_atoms_Å": ["OCH₃: O158–Zr25 1.88", "OCH₃: O163–Zr24 2.27, O163–Zr25 2.13", "OCH₃: O168–Zr21 2.21, O168–Zr25 2.12"], "rise_from_its_starting_place_Å": 0.06, "bader_charges_e": {"Zr25": 2.74, "O158": -1.18, "O163": -1.22, "O168": -1.21, "sum over the ligands": -1.78}, "gap_eV": {"r²SCAN+rVV10": 3.59, "HSE06-D3(BJ)": 4.8}, "dipole_e_Å": 0.87}, {"state": "the surface with 4 OCH₃ on its Zr atom and 4 F fewer", "formula": "Zr₃₂C₄H₁₂O₄F₁₂₄", "bonded_neighbours_Å": {"Zr25": "O167 1.90, O157 1.93, O172 2.31, O162 2.41, F123 2.18, F118 2.20, F115 2.22"}, "bonds_that_tie_it_to_the_surface_Å": {"Zr25": [2.18, 2.2, 2.22]}, "ligands'_bonds_to_metal_atoms_Å": ["OCH₃: O157–Zr25 1.93", "OCH₃: O162–Zr21 2.02, O162–Zr25 2.41", "OCH₃: O167–Zr25 1.90", "OCH₃: O172–Zr24 2.05, O172–Zr25 2.31, C173–Zr24 2.74"], "rise_from_its_starting_place_Å": 0.17, "bader_charges_e": {"Zr25": 2.73, "O157": -1.2, "O162": -1.2, "O167": -1.2, "O172": -1.2, "sum over the ligands": -2.37}, "gap_eV": {"r²SCAN+rVV10": 2.99, "HSE06-D3(BJ)": 4.15}, "band_edges_from_the_vacuum_eV": {"r²SCAN+rVV10": {"highest_filled": -7.09, "lowest_empty": -4.1}, "HSE06-D3(BJ)": {"highest_filled": -7.89, "lowest_empty": -3.75}}, "dipole_e_Å": 0.99, "positions_Å": "Zr21 18.66 9.65 17.90; Zr24 13.93 15.76 17.93; Zr25 15.23 11.84 18.08; F115 15.90 12.95 16.27; F118 13.26 11.70 17.10; F123 15.37 10.38 16.46; O157 16.62 12.84 18.95; C158 17.10 14.05 19.49; H159 17.21 14.81 18.71; H160 16.41 14.44 20.25; H161 18.08 13.89 19.95; O162 16.85 10.13 18.63; C163 16.78 9.68 20.00; H164 15.91 9.04 20.12; H165 17.67 9.09 20.26; H166 16.73 10.53 20.67; O167 14.31 11.01 19.53; C168 13.58 10.41 20.56; H169 13.14 9.47 20.21; H170 14.23 10.20 21.41; H171 12.77 11.06 20.89; O172 14.07 13.80 18.49; C173 13.33 13.79 19.72; H174 14.01 13.65 20.56; H175 12.80 14.75 19.88; H176 12.57 13.01 19.69"}, {"state": "CH₃OH", "formula": "CH₄O", "bonded_neighbours_Å": {"H1": "O2 0.96"}, "bader_charges_e": {"H1": 0.56, "O2": -1.11}}, {"state": "HF", "formula": "HF", "bonded_neighbours_Å": {"H1": "F2 0.92"}, "bader_charges_e": {"H1": 0.72, "F2": -0.72}}, {"state": "the surface without its Zr atom and 4 F", "formula": "Zr₃₁F₁₂₄", "other_starts_relaxed_by_dft_lie_higher_by_eV": [0.0, 0.06, 0.11, 0.2], "bonded_neighbours_Å": {"F121": "Zr27 1.91", "F129": "Zr24 1.89", "F109": "Zr21 1.89", "Zr24": "F139 1.89, F129 1.89, F114 2.02, F115 2.12, F140 2.15, F120 2.17", "Zr21": "F109 1.89, F137 1.89, F138 2.05, F110 2.08, F112 2.13, F124 2.15", "Zr23": "F144 1.86, F111 2.04, F113 2.07, F116 2.07, F132 2.08, F123 2.09", "Zr26": "F89 2.03, F69 2.04, F120 2.05, F91 2.05, F67 2.09, F131 2.10, F128 2.11", "F116": "Zr23 2.07, Zr7 2.21"}, "gap_eV": {"r²SCAN+rVV10": 5.34, "HSE06-D3(BJ)": 6.87}, "dipole_e_Å": -0.05, "positions_Å": "Zr21 18.72 9.60 18.00; Zr23 11.12 11.19 16.97; Zr24 13.94 15.61 17.89; Zr26 16.74 14.57 15.05; F109 17.22 10.01 19.06; F116 12.07 10.85 15.17; F121 15.20 10.43 16.27; F129 13.27 13.93 18.42"}, {"state": "Zr(OCH₃)₄", "formula": "ZrC₄H₁₂O₄", "bonded_neighbours_Å": {"Zr1": "O12 1.93, O2 1.93, O7 1.93, O17 1.93"}, "bader_charges_e": {"Zr1": 2.62, "O2": -1.26, "O7": -1.26, "O12": -1.26, "O17": -1.26}, "homo_lumo_gap_eV": {"r²SCAN+rVV10": 6.1, "HSE06-D3(BJ)": 6.6}, "positions_Å": "Zr1 9.77 9.35 9.48; O2 11.08 10.72 9.08; C3 12.01 11.71 8.78; H4 12.29 11.67 7.72; H5 11.59 12.70 8.98; H6 12.91 11.59 9.38; O7 9.56 8.19 7.95; C8 9.42 7.35 6.85; H9 10.17 7.58 6.08; H10 9.55 6.30 7.14; H11 8.42 7.46 6.40; O12 8.07 10.18 9.90; C13 6.85 10.77 10.19; H14 6.09 10.46 9.46; H15 6.51 10.48 11.19; H16 6.93 11.86 10.16; O17 10.37 8.31 11.00; C18 10.79 7.57 12.10; H19 11.77 7.91 12.44; H20 10.08 7.67 12.92; H21 10.87 6.51 11.84"}, {"state": "ZrF₄", "formula": "ZrF₄", "bonded_neighbours_Å": {"Zr1": "F5 1.90, F3 1.90, F2 1.90, F4 1.90"}, "bader_charges_e": {"Zr1": 2.75, "F5": -0.69}}, {"state": "Si(CH₃)₃(OCH₃)", "formula": "SiC₄H₁₂O", "bonded_neighbours_Å": {"Si1": "O14 1.65, C6 1.86, C10 1.87, C2 1.87"}, "bader_charges_e": {"Si1": 3.05, "C10": -0.73, "O14": -1.42}}, {"state": "SiF(CH₃)₃", "formula": "SiC₃H₉F", "bonded_neighbours_Å": {"Si1": "F2 1.61, C11 1.86, C3 1.86, C7 1.86"}, "bader_charges_e": {"Si1": 3.06, "F2": -0.88, "C11": -0.75}}]}, "run_times": ["r²SCAN+rVV10 relaxation in our DFT code, with the learned potential PET-MAD choosing the steps, 16 runs (155 to 176 atoms): 52 to 249 s each on 16 vCPUs (AMD EPYC, Intel Xeon).", "r²SCAN+rVV10 single point in our DFT code, with a search for lower electronic states, 16 runs (155 to 176 atoms): 105 to 798 s each on 16 vCPUs (AMD EPYC, Intel Xeon).", "search for low forms with the learned potential PET-MAD and D3(BJ), 9 runs (155 to 176 atoms): 2,111 to 7,727 s each on 16 vCPUs (AMD EPYC, Intel Xeon).", "search for low forms with the learned potential PET-MAD and D3(BJ), 3 runs (155 to 160 atoms): 2,904 to 3,748 s each on 32 vCPUs (AMD EPYC).", "rev-vdW-DF2 single point in our DFT code, with a search for lower electronic states, 5 runs (155 to 176 atoms): 51 to 180 s each on 16 vCPUs (AMD EPYC, Intel Xeon).", "RPBE single point in our DFT code, with a search for lower electronic states, 5 runs (155 to 176 atoms): 42 to 184 s each on 16 vCPUs (AMD EPYC, Intel Xeon).", "HSE06-D3(BJ) single point in our DFT code, with a search for lower electronic states, 2 runs (155 to 160 atoms): 21 to 23 s each on one H200.", "ωB97M-V single point in our DFT code, with a search for lower electronic states (160 atoms): 59 s on one H200.", "HSE06-D3(BJ) single point in our DFT code, with a search for lower electronic states (172 atoms): 1,659 s on 16 vCPUs (Intel Xeon).", "a run of our DFT code that needed more memory (172 atoms): 1,854 s on 16 vCPUs (Intel Xeon).", "ωB97M-V single point in our DFT code, with a search for lower electronic states (172 atoms): 4,371 s on 32 vCPUs (Intel Xeon).", "HSE06-D3(BJ) single point in our DFT code, with a search for lower electronic states, 2 runs (155 to 176 atoms): 22 to 25 s each on one H100.", "ωB97M-V single point in our DFT code, with a search for lower electronic states, 3 runs (155 to 176 atoms): 62 to 82 s each on one H100.", "search for a molecule's low forms with the learned potential OrbMol-v2, 6 runs (2 to 21 atoms): 9 to 75 s each on 8 vCPUs (AMD EPYC, Intel Xeon).", "r²SCAN+rVV10 relaxation of a molecule in our DFT code, with the learned potential OrbMol-v2 choosing the steps, 6 runs (2 to 21 atoms): 12 to 54 s each on 16 vCPUs (AMD EPYC, Intel Xeon).", "r²SCAN+rVV10 single point of a molecule in our DFT code, with a search for lower electronic states, 5 runs (2 to 18 atoms): 32 to 57 s each on 8 vCPUs (AMD EPYC).", "rev-vdW-DF2 single point of a molecule in our DFT code, with a search for lower electronic states, 5 runs (2 to 18 atoms): 18 to 36 s each on 8 vCPUs (AMD EPYC).", "RPBE single point of a molecule in our DFT code, with a search for lower electronic states, 5 runs (2 to 18 atoms): 9 to 18 s each on 8 vCPUs (AMD EPYC).", "HSE06-D3(BJ) single point of a molecule in our DFT code, with a search for lower electronic states, 3 runs (2 to 14 atoms): 19 to 38 s each on 8 vCPUs (AMD EPYC).", "ωB97M-V single point of a molecule in our DFT code, with a search for lower electronic states, 2 runs (2 to 6 atoms): 66 to 80 s each on 8 vCPUs (AMD EPYC).", "r²SCAN+rVV10 single point of a molecule in our DFT code, with a search for lower electronic states (21 atoms): 46 s on 16 vCPUs (AMD EPYC).", "rev-vdW-DF2 single point of a molecule in our DFT code, with a search for lower electronic states (21 atoms): 27 s on 16 vCPUs (AMD EPYC).", "RPBE single point of a molecule in our DFT code, with a search for lower electronic states (21 atoms): 28 s on 16 vCPUs (Intel Xeon).", "HSE06-D3(BJ) single point of a molecule in our DFT code, with a search for lower electronic states (21 atoms): 76 s on 16 vCPUs (Intel Xeon).", "ωB97M-V single point of a molecule in our DFT code, with a search for lower electronic states (21 atoms): 381 s on 16 vCPUs (Intel Xeon).", "HSE06-D3(BJ) single point of a molecule in our DFT code, with a search for lower electronic states, 2 runs (5 to 18 atoms): 10 to 12 s each on one H200.", "ωB97M-V single point of a molecule in our DFT code, with a search for lower electronic states, 3 runs (5 to 18 atoms): 14 to 20 s each on one H200.", "a run of our DFT code that needed more memory (14 atoms): 55 s on 8 vCPUs (AMD EPYC).", "r²SCAN+rVV10 single point of the bulk crystal in our DFT code, with a search for lower electronic states (30 atoms): 18 s on 16 vCPUs (AMD EPYC).", "rev-vdW-DF2 single point of the bulk crystal in our DFT code, with a search for lower electronic states (30 atoms): 11 s on 16 vCPUs (AMD EPYC).", "RPBE single point of the bulk crystal in our DFT code, with a search for lower electronic states (30 atoms): 10 s on 16 vCPUs (AMD EPYC).", "HSE06-D3(BJ) single point of the bulk crystal in our DFT code, with a search for lower electronic states (30 atoms): 23 s on one H200.", "ωB97M-V single point of the bulk crystal in our DFT code, with a search for lower electronic states (30 atoms): 36 s on one H200."]}